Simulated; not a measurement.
{"formula": "RbNaMoO4", "space_group": "P2_1/m", "property": "band gap", "method": {"name": "HSE06, without phonons or spin–orbit coupling, but for the values that name the coupling", "program": "dft"}, "notes": ["Coordinates of k are in the reciprocal axes of the conventional cell."], "structure": {"cell": {"a": 6.077, "b": 6.172, "c": 7.407, "beta": 106.78}, "sites": [["Rb", "2e", 0.2222, 0.25, 0.4451], ["Na", "2e", 0.3092, 0.25, 0.9691], ["Mo", "2e", 0.7659, 0.25, 0.8419], ["O", "2e", 0.9349, 0.25, 0.6828], ["O", "2e", 0.9541, 0.25, 0.0722], ["O", "4f", 0.4212, 0.5231, 0.1954]], "relaxed_in": "r²SCAN", "starting_structure": "a calculated one from the Alexandria database"}, "values": {"band_gap_eV": 6.03, "gap_type": "direct", "valence_top_at": "Γ", "conduction_bottom_at": "Γ", "least_direct_gap_eV": 6.03, "band_gap_with_spin_orbit_eV": 6.02}, "ground_state": {"method": "r²SCAN", "program": "dft", "energy_above_hull_meV_per_atom": 57, "band_gap_eV": 4.94, "magnetic_order": "none"}, "notes_on_the_results": {"notes": ["The valence bands are as high at a point near k = (0.2, 0, 0), to within 0.01 eV.", "The gap with spin–orbit coupling is HSE06's, less the 0.01 eV that the coupling takes from the gap in r²SCAN on this structure."], "on_the_method": {"known_error": "In our tests on 35 oxides of early transition metals to which it gave over 4 eV, HSE06's gap was always wider than the measured one, mostly an edge of absorption, by 1.0 eV on average."}}, "run_times": {"this_property": ["HSE06 single point with band energies (14 atoms, 3×3×3 k-mesh, bands at 10 k-points): 23 s on 16 vCPUs (Intel Xeon).", "r²SCAN+SOC single point with band energies (14 atoms, 36 k-points, with a search for the band edges over many further k-points): 19 s on 16 vCPUs (Intel Xeon).", "Together these used 11 vCPU-minutes.", "Of these, the runs added for a study of the band edges with spin–orbit coupling (methods run: r²SCAN+SOC) used 5.1 vCPU-minutes.", "A calculation may also rest on runs that weren't added for it."]}}